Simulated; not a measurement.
{"formula": "SrCa3Hf4O12", "space_group": "Pm", "property": "point defect", "of": {"defect": "Ce on Ca's site", "site": ["Ca", "1b", 0.9782, 0.5, 0.9064]}, "method": {"name": "HSE06 supercell at one k-point, with the atoms held where r²SCAN left them after a search in PBEsol, and corrected for its size", "program": "VASP 6.6.1, with our DFT code for the band gap and the permittivities, and pydefect 0.10.1 for the correction", "known_error": "Levels of a 4f shell weren't checked against measurement, but in r²SCAN Eu's lay 1.1 and 2.9 eV nearer the valence band, in two crystals, than an empirical model of spectra puts them."}, "notes": ["Where Ce has a partly filled d or f shell, its levels are less sure, since its structures and spins come from semilocal functionals, and a hybrid too can misplace such a shell. Spin–orbit coupling is left out, though it is strong in the f shell of Ce.", "Each charge's spin was chosen at a k-point that splits degenerate levels, and in PBEsol unless another came close there, so a higher one may be the true one. Only the nearest neighbours are listed, so longer bonds may be left out.", "The remaining notes are on the crystal's structure and ground state.", "The gap in r²SCAN is typically 20 to 30% too narrow, by our tests."], "caution": "Some of these results are doubtful; see the notes after them.", "values": {"host_band_gap_eV": 6.07, "stable_charges": [2, 1, 0], "transition_levels": [{"charges": "+2/+1", "above_valence_band_eV": 2.26, "below_conduction_band_eV": 3.81}, {"charges": "+1/0", "above_valence_band_eV": 6.02, "below_conduction_band_eV": 0.05}]}, "structure": {"cell": {"a": 5.61, "b": 8.022, "c": 5.752, "beta": 89.91}, "sites": [["Sr", "1a", -0.0015, 0, -0.0039], ["Ca", "1a", 0.4754, 0, 0.5063], ["Ca", "1b", 0.4986, 0.5, 0.415], ["Ca", "1b", 0.9782, 0.5, 0.9064], ["Hf", "2c", 0.4884, 0.2531, 0.9591], ["Hf", "2c", 0.9896, 0.2522, 0.4565], ["O", "1a", 0.5664, 0, 0.9201], ["O", "1a", 0.8894, 0, 0.4405], ["O", "1b", 0.0891, 0.5, 0.4894], ["O", "1b", 0.3858, 0.5, 1.0015], ["O", "2c", 0.1965, 0.2093, 0.7491], ["O", "2c", 0.2914, 0.1982, 0.2582], ["O", "2c", 0.6947, 0.3063, 0.6648], ["O", "2c", 0.7904, 0.3024, 0.1591]], "relaxed_in": "r²SCAN", "starting_structure": "a calculated one from the Materials Project"}, "ground_state": {"method": "r²SCAN", "program": "our DFT code", "energy_above_hull_meV_per_atom": 8, "magnetic_order": "none"}, "notes_on_the_results": {"notes": ["Charges from +2 to −2 were calculated, in a supercell of 80 atoms whose images lie 11.2 Å apart. There, at one mean-value k-point, away from Γ, VASP relaxed 23 defect structures with PBEsol, and then, with r²SCAN, the best at each charge that the defect held. A relaxation stops, often at its first step in the second functional, once it is predicted to gain under 4 meV more in the first or 8 meV in the second, and that gain is counted. One that runs out of steps may have up to 50 meV left. The size correction (after Kumagai and Oba) uses a static permittivity of 24 to 37 by axis. Of three sites it is on the one that is lowest at a charge of +2, by 0.02 and 0.09 eV in PBEsol. Its other charges were started only there, and on another site its levels may differ.", "VASP then ran HSE06 on five of the defect's structures and on the perfect cell, with the atoms held. Those are the states that were stable in r²SCAN or might become so, with any other spin that lay lowest in PBEsol but that neither of the two could hold, and the hybrid hasn't tested any other charge. The valence-band top is the perfect cell's highest level, moved by r²SCAN's step from its k-point to the true top, and the gap of 6.1 eV is HSE06's by our DFT code. These values leave out spin–orbit coupling, which narrows the ground state's gap by 0.08 eV.", "As the Fermi level rises through the gap, the defect's charge goes from +2 to +1, then 0. (+2/+1) lies 2.26 eV above the valence-band top and 3.81 eV below the conduction-band bottom. (+1/0) lies 6.02 eV above the valence-band top and 0.05 eV below the conduction-band bottom. No negative state was found to be stable in the gap (though the crossing (0/−1) lies only 0.08 eV inside the conduction band).", "Counting from the valence-band top, the study from r²SCAN's energies, in the same gap, has (+2/+1) at 2.74 eV; (+1/0) at 5.60 eV.", "At a charge of +2, it has 8 O at 2.29 to 2.60 Å, where Ca had 8 O at 2.35 to 2.78 Å. At a charge of +1, with one unpaired electron and 98% of the atoms' spin on one Ce, it has 8 O at 2.38 to 2.68 Å, where Ca had 8 O at 2.35 to 2.78 Å. At a charge of 0, with two unpaired electrons and 69% of the atoms' spin on one Ce, it has 8 O at 2.44 to 2.70 Å, where Ca had 8 O at 2.35 to 2.78 Å.", "In HSE06 some of the charge is in a band at a charge of −2, so that state is left out.", "HSE06 often makes so wide a gap too narrow, by a few tenths of an eV or, in the widest, by over 2 eV, so levels may lie further from one edge or both than is given, and one just inside the true gap may be missed."]}, "run_times": {"this_property": ["Our DFT code, r²SCAN single point (20 atoms, 36 k-points): 23 s on 4 vCPUs (Intel Xeon).", "Our DFT code, HSE06 single point with band energies (20 atoms, 24 k-points, bands at 1 k-point): 90 s on 16 vCPUs (Intel Xeon).", "Our DFT code, r²SCAN single point with band energies (20 atoms, 84 k-points, bands at 4 k-points): 39 s on 4 vCPUs (Intel Xeon).", "Our DFT code, r²SCAN DFPT Γ-point phonons, permittivity and Born charges with their ground state (20 atoms, 36 k-points, further k-points of its own for the field's response): 93 s on 16 vCPUs (AMD EPYC).", "pydefect, finite-size charge corrections, 27 runs: 2 to 4 s each on 4 vCPUs, summing to 59 s.", "Its runs, timed or not, include those on the perfect crystal, and the semilocal search for the defect's structures."]}}